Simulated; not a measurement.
{"formula": "SrCaAg3", "space_group": "Cmcm", "property": "relaxed structure and formation energy", "method": {"name": "r²SCAN", "program": "dft", "known_error": "On alloys and other crystals with few anions or none in our tests, it missed measured formation enthalpies by 0.05 eV per atom and volumes by 1.5% on average. Its competing phases and elements may have used any of our builds. Put on one zero, their energies agreed within 0.13 meV per atom in nine of ten, but about one magnetic run in fifty ended in another state."}, "notes": ["A learned potential took the relaxation's first steps, and DFT finished it. No distortion of lower symmetry was looked for, except any that an order of spins or orbitals brings, so the crystal may be unstable against one.", "The hull is built from a list of measured and predicted phases of these elements, in the same method. Most of those were relaxed by a learned potential and then loosely by DFT, which in a few left the potential's cell as it was.", "In our tests the cohesive energies of 22 transition metals missed by 0.4 eV per atom on average, and a compound carries its elements' errors in proportion.", "The states at the Fermi level are averaged over about 0.1 eV.", "A label such as Ag1 counts that element's sites, in the structure's order.", "The formation energy is relative to fcc Sr (ferromagnetic in r²SCAN, unlike the real metal; the moments lower that metal by about 8 meV per Sr atom), fcc Ca and fcc Ag.", "Our list of phases has no other structure of this formula, so none was compared."], "structure": {"cell": {"a": 4.083, "b": 28.073, "c": 4.672}, "sites": [["Sr", "4c", 0, 0.0743, 0.25], ["Ca", "4c", 0, 0.7933, 0.25], ["Ag", "4c", 0, 0.3769, 0.25], ["Ag", "4c", 0, 0.4747, 0.25], ["Ag", "4c", 0, 0.6781, 0.25]], "relaxed_in": "r²SCAN", "before_relaxation": {"source": "a calculated one from the Alexandria database", "space_group": "Cmcm", "cell": {"a": 4.056, "b": 28.779, "c": 4.676}, "sites": [["Sr", "4c", 0, 0.0739, 0.25], ["Ca", "4c", 0, 0.7928, 0.25], ["Ag", "4c", 0, 0.3768, 0.25], ["Ag", "4c", 0, 0.4741, 0.25], ["Ag", "4c", 0, 0.68, 0.25]]}}, "values": {"formation_energy_eV_per_atom": -0.281, "energy_above_hull_meV_per_atom": 13, "cohesive_energy_eV_per_atom": 2.78, "band_gap_eV": 0.0, "states_at_fermi_level_per_eV_per_atom": 0.47, "unenhanced_sommerfeld_coefficient_mJ_per_K2_per_mol_of_atoms": 1.12, "density_g_per_cm3": 5.6, "volume_Å3_per_atom": 26.78, "magnetic_order": "none", "dimensions_of_bonding": 3, "is_polar": false, "nearest_neighbours_Å": {"Ag–Ag": 2.73, "Ca–Ag": 3.11, "Sr–Ag": 3.39}, "neighbours": {"Sr": "12 Ag (8 at 3.39, 2 at 3.46 and 2 at 3.56 Å)", "Ca": "7 Ag (2 at 3.11, 4 at 3.20 and 1 at 3.23 Å) and 4 Ca at 3.94 Å", "Ag1": "3 Ag (1 at 2.75 and 2 at 2.80 Å), 2 Ca at 3.11 Å and 4 Sr at 3.39 Å", "Ag2": "3 Ag (2 at 2.73 and 1 at 2.75 Å) and 6 Sr (4 at 3.39 and 2 at 3.46 Å)", "Ag3": "2 Ag at 2.80 Å (113° apart), 5 Ca (4 at 3.20 and 1 at 3.23 Å) and 2 Sr at 3.56 Å"}, "lowest_mixture_of_other_formulas": [{"formula": "SrAg2", "space_group": "Imma", "share_of_atoms": 0.6, "formation_energy_eV_per_atom": -0.287, "structure_is_from": "the Materials Project"}, {"formula": "CaAg", "space_group": "Cmcm", "share_of_atoms": 0.4, "formation_energy_eV_per_atom": -0.306, "structure_is_from": "the Materials Project"}], "energy_above_that_mixture_meV_per_atom": 13}, "notes_on_the_results": {"notes": ["The relaxed crystal is itself among the listed phases, one from Alexandria.", "No lower state came from starting with parallel spins."]}, "run_times": {"relaxation_and_ground_state": ["The learned potential PET-MAD, first guess at the structure, which DFT may not use (10 atoms): 9 s on 4 vCPUs (AMD EPYC).", "r²SCAN single point, 4 runs (10 atoms): from 12 s (120 k-points, light settings) to 31 s (48 k-points, spin-polarised) on 4 vCPUs (AMD EPYC), summing to 91 s.", "r²SCAN single point (10 atoms, 432 k-points): 13 s on 16 vCPUs (AMD EPYC).", "r²SCAN relaxation, 2 runs (10 atoms, 4 steps): 13 s (432 k-points) and 15 s (160 k-points) on 16 vCPUs (AMD EPYC).", "r²SCAN single point with band energies (10 atoms, 200 k-points, bands at 177 k-points): 19 s on 16 vCPUs (AMD EPYC).", "Together these used 23 vCPU-minutes."]}}